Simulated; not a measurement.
{"formula": "GdRu2Ge2", "space_group": "I4/mmm", "property": "Mössbauer parameters", "of": {"nucleus": "155Gd"}, "method": {"name": "r²SCAN", "program": "dft", "known_error": "In our tests its isomer shifts missed 17 measured ones by 0.02 mm/s on average, of a range of 0.7."}, "notes": ["The parameters are for atoms at rest. Velocities are for the γ ray of 86.5 keV. The coupling is eQVzz, for the ground level's tabulated quadrupole moment Q of +1270 mb (Stone, IAEA, INDC(NDS)-0833, 2021).", "The isomer shift is against a source in SmPd₃, from the density at the nucleus by a straight line that is fitted to the measured shifts of 17 sites. Thirteen of those sites are in closely related silicides, and none is in an oxide. In our tests on three metals, Vzz was 0.4 to 1.6 times the measured one.", "Spin–orbit coupling is left out, which can move the gradients at and beside Gd. In our tests it moved some heavy elements' by next to nothing, and Bi's in Bi₂Se₃ by over half.", "The gradients are those of the magnetic state, whose order, uneven filling of the orbitals or slight distortion can give a site a gradient or an asymmetry that the structure's symmetry forbids.", "The remaining notes are on the crystal's structure and ground state.", "r²SCAN can choose the wrong magnetic order in a metal."], "caution": "The crystal's structure or ground state is in some doubt; see the notes after the results.", "structure": {"cell": {"a": 4.251, "c": 9.854}, "sites": [["Gd", "2a", 0, 0, 0], ["Ru", "4d", 0, 0.5, 0.25], ["Ge", "4e", 0, 0, 0.3682]], "relaxed_in": "r²SCAN", "starting_structure": "a calculated one from the Open Quantum Materials Database"}, "values": {"sites": {"Gd": {"isomer_shift_mm_per_s": 0.51, "quadrupole_coupling_mm_per_s": -8.38, "Vzz_1e21_V_per_m2": -19.0, "asymmetry": 0, "Vzz_axis": "along c (towards a neighbouring Ge)"}}}, "ground_state": {"method": "r²SCAN", "program": "dft", "energy_above_hull_meV_per_atom": 0, "magnetic_order": "ferromagnetic", "kind_of_order_is_decided_in_this_method": false}, "notes_on_the_results": {"notes": ["No hyperfine field is given, since in our tests at Eu and Gd its contact part was 3 to 8 times the whole measured field.", "The remaining notes are on the crystal's structure and ground state.", "The magnetic order is undecided, since the lowest states are too close to rank with confidence."]}, "run_times": {"this_property": ["r²SCAN single point with electric field gradients (5 atoms, 4,500 k-points, spin-polarised): 48 s on 16 vCPUs (AMD EPYC).", "r²SCAN single point with electric field gradients (5 atoms, 2,025 k-points, spin-polarised): 86 s on 4 vCPUs (AMD EPYC).", "Together these used 19 vCPU-minutes."]}}